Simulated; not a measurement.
{"formula": "RbYP2O7", "space_group": "P2_1/c", "property": "Bader charges", "method": {"name": "r²SCAN, with Bader's analysis of the density", "program": "our DFT code", "known_error": "In our tests on over 100 crystals, our DFT code's and VASP's mean charges of an element differed by 0.01 e in the median, and by about 0.3 e at most, in perchlorates, where our DFT code's match a calculation with all the electrons."}, "notes": ["A Bader charge is not an oxidation state: in a salt it's usually smaller, and in an alloy it also counts how the atoms share the space.", "Our own script averages the atoms' charges, and gives any maximum of the density on a bond between two like atoms of a non-metal or metalloid to those atoms.", "The remaining notes are on the crystal's structure and ground state.", "The gap in r²SCAN is typically 20 to 30% too narrow, by our tests."], "values": {"mean_charges_e": {"Rb": 0.91, "Y": 2.37, "P": 3.88, "O": -1.58}, "mean_basin_volumes_Å3": {"Rb": 27.7, "Y": 12.5, "P": 2.8, "O": 17.7}}, "structure": {"cell": {"a": 7.723, "b": 10.994, "c": 8.703, "beta": 105.52}, "sites": [["Rb", "4e", 0.188, 0.1775, 0.0623], ["Y", "4e", 0.2332, 0.5963, 0.2512], ["P", "4e", 0.1294, 0.6018, 0.815], ["P", "4e", 0.4372, 0.639, 0.687], ["O", "4e", 0.0098, 0.5043, 0.7155], ["O", "4e", 0.0755, 0.7283, 0.7473], ["O", "4e", 0.138, 0.5931, 0.9894], ["O", "4e", 0.3301, 0.5737, 0.8014], ["O", "4e", 0.332, 0.6104, 0.5175], ["O", "4e", 0.3776, 0.0813, 0.7667], ["O", "4e", 0.4492, 0.7264, 0.2279]], "relaxed_in": "r²SCAN", "starting_structure": "a measured one from the Crystallography Open Database"}, "ground_state": {"method": "r²SCAN", "program": "our DFT code", "energy_above_hull_meV_per_atom": 0, "magnetic_order": "none"}, "notes_on_the_results": {"notes": ["The basins leave out 5% of the cell, where the density is under 0.001 electrons per bohr³."]}, "run_times": {"this_property": ["Our DFT code, r²SCAN single point with Bader charges (44 atoms, 60 k-points): 29 s on 16 vCPUs (AMD EPYC)."]}}